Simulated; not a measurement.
{"film": "amorphous La₂Si₂O₇", "gas": "H₂", "bond": "La–O", "reaction": "La–O + H₂ → La–H + H–O", "method": "Plane-wave PAW DFT in VASP 6.6.1, at Γ, in fixed periodic cells with one molecule and no spin. The learned potential PET-MAD, with D3(BJ), proposed paths from each bond's roomiest sides, chose the bonds that DFT repeats, and chose the optimiser's steps. r²SCAN+rVV10 converged every minimum and saddle on its own forces at 400 eV, and relaxed down both sides of each saddle. Vibrations, and the energies that an outcome or a doubt quotes, are also at those settings. The other energies are single points at those structures, at 600 eV and with harder PAW datasets for most non-metals, in r²SCAN+rVV10, r²SCAN, rev-vdW-DF2 and PBE0-D3(BJ), of which the last three may prefer other structures. The top and the products were also tried as a triplet and with opposed spins, in r²SCAN+rVV10.", "cells": "The film is modelled by 6 periodic cells, with no surface, which were chosen from 8 for a low energy, a wide gap and few dangling bonds. First the learned potential PET-MAD-S 1.6 quenched them from the melt at a median of about 70 K/ps, with springs to keep hot anions from pairing. r²SCAN, in an earlier build of our DFT code, then aged each by keeping whichever of over 100 local disturbances lowered it, and r²SCAN+rVV10 relaxed it to zero stress. This record uses 3 of them, with their atoms relaxed again in VASP.", "atoms_in_a_cell": {"La": 20, "O": 70, "Si": 20}, "check_against_measurements": "These reactions missed our check against the literature, which is thin, and covers only H₂O and H₂ at Si–O, Ge–O, Si–Si and Si–N. With zero-point energies, r²SCAN+rVV10's lowest energies of reaction were 0.5 to 1.6 eV under four measured enthalpies, in silica, a sodium silicate and amorphous silicon, with one sign right. That mean error of 1.1 eV, or 530% of their size, misses both our first mark of 35% and the looser 0.3 eV that replaced it. Looking afterwards, we found each measured value between our lowest and typical ones, so these quickly made cells' most strained bonds are probably weaker than those that such measurements see. Only two of three measured orders were right, as H₂ came out harder to free from silicon than from its nitride. Two barriers met their mark of 25% on average, which says little: H₂'s release from silicon was 36% too high, and SiO₂'s typical barrier for H₂O matched a value that a model only extrapolates from the growth of cracks.", "known_errors": "In 14 such reactions of small molecules, all four functionals put the top too low against CCSD(T), by 0.16 to 0.23 eV on average (12 to 18%). So their agreement doesn't bound the error, and a rate may be 10³ to 10⁴ times too high at 25 °C, though tunnelling would raise the true one. Their energies of reaction were 0.03 to 0.05 eV off (4 to 8%). At 26 bonds in films, none of them a sulphide or selenide, our second DFT code agreed in r²SCAN+rVV10 to about 0.01 eV (1 to 2%). So did a 2×2×2 mesh, but for In₂O₃ and silicon's Si–Si, where it was 0.05 to 0.08 eV higher (3 to 13%). The search can miss the molecule's lowest pose near a bond, which leaves a barrier too low. The rest is by the learned potential. In a cell twice as wide, tops moved by 0.05 eV on average (3%) and products by 0.08 eV (13%), mostly down. The choice of random bonds leaves a typical value unsure by about 0.2 eV (11% of a top, and 27% of an energy of reaction), and a lowest value depends on these cells' few most strained bonds. The search is less sure in a film with a metal. In three of six such cases, twice the effort found a top or products 0.3 to 0.4 eV lower (about half the lowest values' mean size). It moved medians by up to 0.4 eV (45% of their mean size) for H₂O, and by up to 1.9 eV (160%) for HBr in Al₂O₃, so a large molecule's typical values in a dense film mean little.", "definitions": "The molecule H–Y splits across one of the film's bonds M–X, to give M–Y and X–H. Here M is La, X is O, and Y is the molecule's other H. At a metal, Y usually ends among several cations, of which M is only one and needn't be the nearest, so a film's different bonds can give much the same products. Energies over the free gas include the strain of making room in a cell of fixed volume, which a surface would spare, and which can outweigh the bonds' own energies in a dense film or for a large molecule. The molecule reacts alone, inside the film. A second molecule, a surface, a charge or a radical can lower the barrier greatly. Other reactions, as where H goes to an atom that isn't bonded to M, weren't searched, and may be easier or end lower. These products too may lie lower once they have moved further apart. The top is the path's highest saddle, and the barrier counts from the lowest minimum found before it, which is usually the intact molecule near the bond or bound to M. Its way through the film to that minimum isn't included, and may be the slower step. The potential also proposed other forms of the molecule and of the products near the path's two ends, and the ways between those and the path weren't followed. The energy of reaction is that of the products' lowest form found. Where the film relaxed lower once the gas was taken away, energies count from that. Rates are for one bond, by harmonic transition-state theory, with no tunnelling or back reaction. Only the molecule, M, X and X's own H vibrate, none more softly than 60 cm⁻¹. A prefactor goes with the barrier as given, and so holds the zero-point term. The rate at 1 bar is the rate once there times the chance that a molecule is there, in equilibrium with an ideal gas, and free energies have each gas at 1 bar. The film needn't last at these temperatures.", "search": "The cells have 403 such bonds. The potential searched 24 at random, and 24 more whose tops or products were their cell's lowest in a quicker look at the rest. At the random ones it found products that didn't last at 12, a saddle at 11 and other bonds reacting too or instead at 1. Those counts aren't DFT's.", "summary_eV": {"the lowest top over the free gas": {"r²SCAN+rVV10": 0.34, "r²SCAN": 0.47, "rev-vdW-DF2": 0.42, "PBE0-D3(BJ)": 0.33, "note": "M and X stay bonded."}, "the barrier at the bond with the lowest top": {"r²SCAN+rVV10": 0.32, "r²SCAN": 0.34, "rev-vdW-DF2": 0.34, "PBE0-D3(BJ)": 0.35, "note": "M and X stay bonded."}, "the lowest energy of reaction": {"r²SCAN+rVV10": -0.24, "r²SCAN": -0.09, "rev-vdW-DF2": -0.13, "PBE0-D3(BJ)": -0.31, "note": "M and X stay bonded."}, "a typical top over the free gas": {"r²SCAN+rVV10": 1.95, "r²SCAN": 2.08, "rev-vdW-DF2": 2.03, "PBE0-D3(BJ)": 1.83, "note": "It's over 3 bonds. The potential found a path of this reaction's own at only 11 of 24 random bonds. M and X stay bonded at 2 of them."}, "a typical barrier": {"note": "None is given at a metal, where it would mostly measure dragging a bound molecule from another cation to a crowded bond."}, "a typical energy of reaction": {"r²SCAN+rVV10": 1.62, "r²SCAN": 1.74, "rev-vdW-DF2": 1.71, "PBE0-D3(BJ)": 1.49, "note": "It's over 3 bonds. The potential found a path of this reaction's own at only 11 of 24 random bonds. M and X stay bonded at 2 of them."}}, "methods_agree_on": {"the sign of the lowest energy of reaction": true, "the sign of a typical energy of reaction": true, "the order of the bonds' tops": true, "the order of their energies of reaction": true}, "bonds": [{"cell": 1, "atoms_M_and_X": [18, 65], "chosen_for": "being typical", "outcome": "The path has one saddle. The products' lowest form is 0.44 eV under the path's own end. M and X stay bonded in the products.", "over_the_free_gas_and_the_bare_film_eV": {"before the top": {"r²SCAN+rVV10": 0.04, "r²SCAN": 0.16, "rev-vdW-DF2": 0.1, "PBE0-D3(BJ)": 0.0}, "top": {"r²SCAN+rVV10": 2.06, "r²SCAN": 2.19, "rev-vdW-DF2": 2.13, "PBE0-D3(BJ)": 1.91}, "products": {"r²SCAN+rVV10": 1.42, "r²SCAN": 1.55, "rev-vdW-DF2": 1.51, "PBE0-D3(BJ)": 1.28}}, "barrier_eV": {"r²SCAN+rVV10": 2.02, "r²SCAN": 2.03, "rev-vdW-DF2": 2.03, "PBE0-D3(BJ)": 1.91}, "r²SCAN+rVV10": {"zero-point_energies_to_add_eV": {"before the top": 0.15, "top": 0.18, "products": 0.17}, "top's_imaginary_wavenumber_with_the_rest_of_the_film_held_per_cm": 172, "bare_film": {"M's_neighbours_Å": "O 2.39, O 2.41, O 2.43, O 2.44, O 2.45, O 2.54, O 2.64, O 3.03", "X's_neighbours_Å": "Si 1.64, La 2.52, La 2.64, La 2.86", "angles_at_X_from_M_degrees": [94, 98, 113], "distances_Å": {"M–X": 2.64}, "Bader_charges": {"M": 2.22, "X": -1.56}, "gap_at_Γ_eV": {"r²SCAN+rVV10": 4.9, "PBE0-D3(BJ)": 6.96}}, "before the top": {"distances_Å": {"M–X": 2.62, "M–Y": 2.72, "Y–H": 0.75, "X–H": 2.84}, "Bader_charges": {"M": 2.21, "X": -1.55, "Y": 0.07, "H": -0.09}, "Y's_neighbours_Å": "H 0.75, La 2.72", "gap_at_Γ_eV": {"r²SCAN+rVV10": 4.93, "PBE0-D3(BJ)": 7.04}}, "top": {"distances_Å": {"M–X": 2.75, "M–Y": 2.37, "Y–H": 2.06, "X–H": 0.98}, "Bader_charges": {"M": 2.15, "X": -1.46, "Y": -0.62, "H": 0.6}, "other_bonds_changed": {"made": {"La–H(Y)": 1}}, "gap_at_Γ_eV": {"r²SCAN+rVV10": 3.96, "PBE0-D3(BJ)": 5.85}}, "products": {"distances_Å": {"M–X": 2.78, "M–Y": 2.37, "Y–H": 3.73, "X–H": 1.03}, "Bader_charges": {"M": 2.18, "X": -1.52, "Y": -0.63, "H": 0.66}, "Y's_neighbours_Å": "La 2.37, La 2.39", "other_bonds_changed": {"made": {"La–H(Y)": 1, "La–O": 1}, "parted": {"La–O(X)": 1, "La–O": 1}}, "gap_at_Γ_eV": {"r²SCAN+rVV10": 3.85, "PBE0-D3(BJ)": 5.71}}, "atoms_about_M_at_the_top_Å": "La(M) 0.00 0.00 0.00; O -2.02 1.02 -0.48; H(Y) -0.30 -0.42 -2.32; O 1.26 1.85 -0.85; O 0.55 1.53 1.80; O -1.48 -0.64 1.83; H(H) 0.72 -1.93 -1.36; O 2.24 -0.55 -0.96; O -2.08 -1.58 -0.86; O(X) 0.36 -2.62 -0.76; Si -1.27 -2.91 -1.17; La -2.60 -0.45 -3.02; O -1.65 -4.08 -0.16; O -1.31 -3.20 -2.77; La 2.84 -2.10 -2.74; La 0.43 -4.34 1.31; O 0.83 -2.27 -4.06", "rates": {"25 °C": {"log10_prefactor_per_s": 12.1, "log10_rate_once_there_per_s": -22.0, "log10_rate_at_1_bar_per_s": -30.3, "its_range_over_the_methods": [-32.4, -27.8], "free_energy_of_reaction_eV": 1.89}, "400 °C": {"log10_prefactor_per_s": 12.3, "log10_rate_once_there_per_s": -2.9, "log10_rate_at_1_bar_per_s": -9.9, "its_range_over_the_methods": [-10.9, -8.8], "free_energy_of_reaction_eV": 2.4}, "900 °C": {"log10_prefactor_per_s": 12.2, "log10_rate_once_there_per_s": 3.5, "log10_rate_at_1_bar_per_s": -3.0, "its_range_over_the_methods": [-3.5, -2.3], "free_energy_of_reaction_eV": 3.06}}}}, {"cell": 2, "atoms_M_and_X": [8, 70], "chosen_for": "being typical", "outcome": "The path has one saddle. The barrier counts from another minimum of the molecule's, which lies 0.66 eV under the path's start. The molecule rests on another atom than M, and the barrier includes its move from there, where it may split more easily. With the rest of the film held, the reacting atoms have no unstable vibration at the top, so their softest stands in for it, and any rate is rougher. M and X stay bonded in the products.", "over_the_free_gas_and_the_bare_film_eV": {"before the top": {"r²SCAN+rVV10": 0.23, "r²SCAN": 0.34, "rev-vdW-DF2": 0.32, "PBE0-D3(BJ)": 0.16}, "top": {"r²SCAN+rVV10": 1.74, "r²SCAN": 1.84, "rev-vdW-DF2": 1.83, "PBE0-D3(BJ)": 1.57}, "products": {"r²SCAN+rVV10": 1.65, "r²SCAN": 1.76, "rev-vdW-DF2": 1.75, "PBE0-D3(BJ)": 1.48}}, "barrier_eV": {"r²SCAN+rVV10": 1.5, "r²SCAN": 1.5, "rev-vdW-DF2": 1.51, "PBE0-D3(BJ)": 1.41}, "r²SCAN+rVV10": {"zero-point_energies_to_add_eV": {"before the top": 0.16, "top": 0.16, "products": 0.23}, "bare_film": {"M's_neighbours_Å": "O 2.42, O 2.43, O 2.51, O 2.52, O 2.52, O 2.65, O 2.66, O 2.90", "X's_neighbours_Å": "Si 1.60, La 2.43, La 2.67", "angles_at_X_from_M_degrees": [108, 157], "distances_Å": {"M–X": 2.43}, "Bader_charges": {"M": 2.26, "X": -1.55}, "gap_at_Γ_eV": {"r²SCAN+rVV10": 4.51, "PBE0-D3(BJ)": 6.59}}, "before the top": {"distances_Å": {"M–X": 2.45, "M–Y": 3.38, "Y–H": 0.74, "X–H": 2.87}, "Bader_charges": {"M": 2.26, "X": -1.55, "Y": -0.07, "H": 0.06}, "Y's_neighbours_Å": "H 0.74, La 2.62", "gap_at_Γ_eV": {"r²SCAN+rVV10": 4.57, "PBE0-D3(BJ)": 6.65}}, "top": {"distances_Å": {"M–X": 2.66, "M–Y": 2.18, "Y–H": 1.32, "X–H": 1.05}, "Bader_charges": {"M": 2.17, "X": -1.51, "Y": -0.53, "H": 0.61}, "other_bonds_changed": {"made": {"La–H(Y)": 1, "La(M)–O": 1, "La–O": 1}, "parted": {"La–O": 2, "La(M)–O": 1, "La–O(X)": 1}}, "gap_at_Γ_eV": {"r²SCAN+rVV10": 3.93, "PBE0-D3(BJ)": 5.77}}, "products": {"distances_Å": {"M–X": 2.7, "M–Y": 2.1, "Y–H": 2.11, "X–H": 1.0}, "Bader_charges": {"M": 2.16, "X": -1.51, "Y": -0.54, "H": 0.68}, "Y's_neighbours_Å": "La 2.10, La 2.12", "other_bonds_changed": {"made": {"La–H(Y)": 1, "La–O": 2}, "parted": {"La–O": 3, "La(M)–O": 1, "La–O(X)": 1}}, "gap_at_Γ_eV": {"r²SCAN+rVV10": 3.59, "PBE0-D3(BJ)": 5.42}}, "atoms_about_M_at_the_top_Å": "La(M) 0.00 0.00 0.00; H(Y) -0.75 -1.42 -1.47; O -0.28 -0.01 2.32; O -1.78 1.51 -0.87; H(H) 0.48 -1.54 -1.92; O 2.07 -1.14 0.92; O 1.57 1.87 -0.88; O -2.54 -0.67 0.36; O(X) 1.44 -1.11 -1.95; O 0.25 -2.83 0.22; O -0.09 2.75 0.90; O -1.39 0.09 -3.31; La -2.74 -1.88 -2.44; Si 2.82 -1.47 -2.75; O -2.19 -3.59 -0.77; O -0.72 -2.68 -3.43; O 3.71 -0.16 -2.94; O 3.73 -2.70 -2.16; O 2.25 -2.05 -4.17", "rates": {"25 °C": {"log10_prefactor_per_s": 12.3, "log10_rate_once_there_per_s": -13.2, "log10_rate_at_1_bar_per_s": -24.7, "its_range_over_the_methods": [-26.5, -21.9], "free_energy_of_reaction_eV": 2.19}, "400 °C": {"log10_prefactor_per_s": 12.1, "log10_rate_once_there_per_s": 0.8, "log10_rate_at_1_bar_per_s": -7.6, "its_range_over_the_methods": [-8.4, -6.3], "free_energy_of_reaction_eV": 2.69}, "900 °C": {"log10_prefactor_per_s": 11.9, "log10_rate_once_there_per_s": 5.5, "log10_rate_at_1_bar_per_s": -1.8, "its_range_over_the_methods": [-2.3, -1.1], "free_energy_of_reaction_eV": 3.37}}}}, {"cell": 2, "atoms_M_and_X": [16, 63], "chosen_for": "a low top and low products", "outcome": "The path has one saddle. The molecule rests on another atom than M, and the barrier includes its move from there, where it may split more easily. M and X stay bonded in the products.", "over_the_free_gas_and_the_bare_film_eV": {"before the top": {"r²SCAN+rVV10": 0.01, "r²SCAN": 0.14, "rev-vdW-DF2": 0.08, "PBE0-D3(BJ)": -0.02}, "top": {"r²SCAN+rVV10": 0.34, "r²SCAN": 0.47, "rev-vdW-DF2": 0.42, "PBE0-D3(BJ)": 0.33}, "products": {"r²SCAN+rVV10": -0.24, "r²SCAN": -0.09, "rev-vdW-DF2": -0.13, "PBE0-D3(BJ)": -0.31}}, "barrier_eV": {"r²SCAN+rVV10": 0.32, "r²SCAN": 0.34, "rev-vdW-DF2": 0.34, "PBE0-D3(BJ)": 0.35}, "r²SCAN+rVV10": {"zero-point_energies_to_add_eV": {"before the top": 0.16, "top": 0.08, "products": 0.17}, "top's_imaginary_wavenumber_with_the_rest_of_the_film_held_per_cm": 758, "bare_film": {"M's_neighbours_Å": "O 2.36, O 2.36, O 2.38, O 2.42, O 2.58, O 2.65, O 2.69", "X's_neighbours_Å": "La 2.29, La 2.36, La 2.37", "angles_at_X_from_M_degrees": [109, 110], "distances_Å": {"M–X": 2.36}, "Bader_charges": {"M": 2.18, "X": -1.33}, "gap_at_Γ_eV": {"r²SCAN+rVV10": 4.51, "PBE0-D3(BJ)": 6.59}}, "before the top": {"distances_Å": {"M–X": 2.39, "M–Y": 2.75, "Y–H": 0.76, "X–H": 2.19}, "Bader_charges": {"M": 2.18, "X": -1.32, "Y": -0.06, "H": 0.04}, "Y's_neighbours_Å": "H 0.76, La 2.69", "gap_at_Γ_eV": {"r²SCAN+rVV10": 4.68, "PBE0-D3(BJ)": 6.76}}, "top": {"distances_Å": {"M–X": 2.54, "M–Y": 2.56, "Y–H": 0.99, "X–H": 1.28}, "Bader_charges": {"M": 2.18, "X": -1.29, "Y": -0.45, "H": 0.35}, "gap_at_Γ_eV": {"r²SCAN+rVV10": 4.42, "PBE0-D3(BJ)": 6.31}}, "products": {"distances_Å": {"M–X": 2.59, "M–Y": 2.37, "Y–H": 2.91, "X–H": 0.98}, "Bader_charges": {"M": 2.19, "X": -1.35, "Y": -0.65, "H": 0.6}, "Y's_neighbours_Å": "La 2.37, La 2.45", "other_bonds_changed": {"made": {"La–H(Y)": 1}}, "gap_at_Γ_eV": {"r²SCAN+rVV10": 4.04, "PBE0-D3(BJ)": 5.88}}, "atoms_about_M_at_the_top_Å": "La(M) 0.00 0.00 0.00; O 0.27 -0.73 2.22; O 1.71 1.47 0.85; H(H) 1.60 -1.80 -0.26; O -0.02 -0.66 -2.34; O -0.82 2.10 1.15; O(X) 2.32 -0.82 -0.66; H(Y) 0.84 -2.41 -0.12; O -2.42 -0.47 -0.93; O 0.19 1.90 -1.83; La 2.02 -1.87 -2.81; La 3.90 0.84 0.00; O -0.20 -4.86 -0.75; La 1.15 -4.69 1.21; O 3.02 -4.40 -0.11", "rates": {"25 °C": {"log10_prefactor_per_s": 14.1, "log10_rate_once_there_per_s": 8.7, "log10_rate_at_1_bar_per_s": 0.7, "its_range_over_the_methods": [-1.6, 0.8], "free_energy_of_reaction_eV": 0.22}, "400 °C": {"log10_prefactor_per_s": 13.4, "log10_rate_once_there_per_s": 11.0, "log10_rate_at_1_bar_per_s": 4.0, "its_range_over_the_methods": [3.0, 4.1], "free_energy_of_reaction_eV": 0.68}, "900 °C": {"log10_prefactor_per_s": 13.1, "log10_rate_once_there_per_s": 11.7, "log10_rate_at_1_bar_per_s": 5.2, "its_range_over_the_methods": [4.6, 5.2], "free_energy_of_reaction_eV": 1.28}}}}, {"cell": 2, "atoms_M_and_X": [18, 63], "chosen_for": "a low top", "no_result": "r²SCAN+rVV10 gave no result here. The products fell back."}, {"cell": 2, "atoms_M_and_X": [20, 22], "chosen_for": "being typical", "outcome": "The path has one saddle.", "over_the_free_gas_and_the_bare_film_eV": {"before the top": {"r²SCAN+rVV10": 0.5, "r²SCAN": 0.62, "rev-vdW-DF2": 0.55, "PBE0-D3(BJ)": 0.43}, "top": {"r²SCAN+rVV10": 2.06, "r²SCAN": 2.2, "rev-vdW-DF2": 2.14, "PBE0-D3(BJ)": 2.02}, "products": {"r²SCAN+rVV10": 1.79, "r²SCAN": 1.92, "rev-vdW-DF2": 1.87, "PBE0-D3(BJ)": 1.7}}, "barrier_eV": {"r²SCAN+rVV10": 1.56, "r²SCAN": 1.58, "rev-vdW-DF2": 1.59, "PBE0-D3(BJ)": 1.59}, "r²SCAN+rVV10": {"zero-point_energies_to_add_eV": {"before the top": 0.19, "top": 0.2, "products": 0.2}, "top's_imaginary_wavenumber_with_the_rest_of_the_film_held_per_cm": 315, "film_relaxed_lower_by_eV": 0.12, "bare_film": {"M's_neighbours_Å": "O 2.39, O 2.43, O 2.48, O 2.51, O 2.53, O 2.53, O 2.57, O 2.95", "X's_neighbours_Å": "La 2.25, La 2.33, La 2.34, La 2.53", "angles_at_X_from_M_degrees": [93, 103, 111], "distances_Å": {"M–X": 2.53}, "Bader_charges": {"M": 2.23, "X": -1.33}, "gap_at_Γ_eV": {"r²SCAN+rVV10": 4.61, "PBE0-D3(BJ)": 6.69}}, "before the top": {"distances_Å": {"M–X": 2.48, "M–Y": 2.51, "Y–H": 0.75, "X–H": 3.81}, "Bader_charges": {"M": 2.21, "X": -1.33, "Y": 0.0, "H": -0.02}, "Y's_neighbours_Å": "H 0.75, La 2.51", "other_bonds_changed": {"made": {"La–O": 3}, "parted": {"La–O": 4}}, "gap_at_Γ_eV": {"r²SCAN+rVV10": 4.64, "PBE0-D3(BJ)": 6.75}}, "top": {"distances_Å": {"M–X": 2.66, "M–Y": 2.24, "Y–H": 2.23, "X–H": 0.98}, "Bader_charges": {"M": 2.18, "X": -1.34, "Y": -0.6, "H": 0.6}, "other_bonds_changed": {"made": {"La–O": 8, "La–H(Y)": 1}, "parted": {"La–O": 6}}, "gap_at_Γ_eV": {"r²SCAN+rVV10": 3.59, "PBE0-D3(BJ)": 5.46}}, "products": {"distances_Å": {"M–X": 3.05, "M–Y": 2.18, "Y–H": 3.27, "X–H": 1.03}, "Bader_charges": {"M": 2.18, "X": -1.38, "Y": -0.59, "H": 0.64}, "Y's_neighbours_Å": "La 2.18, La 2.27", "other_bonds_changed": {"made": {"La–O": 8, "La–H(Y)": 1}, "parted": {"La–O": 6}}, "gap_at_Γ_eV": {"r²SCAN+rVV10": 3.56, "PBE0-D3(BJ)": 5.46}}, "atoms_about_M_at_the_top_Å": "La(M) 0.00 0.00 0.00; H(Y) -0.38 2.17 0.39; O 1.56 -1.72 0.82; O 1.87 0.98 1.30; O -2.09 1.02 -1.08; O -1.26 -2.11 0.86; O -0.85 -1.47 -1.99; O 2.24 -0.42 -1.29; O(X) 0.33 1.77 -1.96; O -0.30 -0.49 2.72; H(H) -0.51 2.23 -1.83; La -1.37 0.51 -3.38; Si -3.24 1.81 -0.31; La 0.93 3.84 -0.57; La 2.42 1.25 -2.94; O 0.77 3.24 2.35; O 2.90 2.71 -1.01; O -1.06 4.41 1.01; Si -0.68 3.89 2.54; O -1.29 4.65 -1.51; O -1.23 2.83 -4.05", "rates": {"25 °C": {"log10_prefactor_per_s": 12.5, "log10_rate_once_there_per_s": -13.8, "log10_rate_at_1_bar_per_s": -30.6, "its_range_over_the_methods": [-33.0, -30.0], "free_energy_of_reaction_eV": 2.29}, "400 °C": {"log10_prefactor_per_s": 12.7, "log10_rate_once_there_per_s": 1.0, "log10_rate_at_1_bar_per_s": -9.9, "its_range_over_the_methods": [-11.0, -9.7], "free_energy_of_reaction_eV": 2.79}, "900 °C": {"log10_prefactor_per_s": 12.7, "log10_rate_once_there_per_s": 6.0, "log10_rate_at_1_bar_per_s": -2.9, "its_range_over_the_methods": [-3.5, -2.8], "free_energy_of_reaction_eV": 3.47}}}}, {"cell": 3, "atoms_M_and_X": [9, 50], "chosen_for": "a low top", "no_result": "r²SCAN+rVV10 gave no result here. The products fell back."}], "run_times": ["r²SCAN+rVV10 relaxation of the film alone, in VASP, 3 runs (110 atoms): 386 to 2,572 s each on 16 vCPUs (AMD EPYC, Intel Xeon).", "a search for the reaction's paths with the learned potential PET-MAD and D3(BJ), 3 runs (112 atoms): 5,240 to 6,683 s each on 8 vCPUs (AMD EPYC).", "r²SCAN+rVV10 search for the saddle and its two sides, in VASP, with the learned potential PET-MAD choosing the steps, 6 runs (112 atoms): 2,703 to 21,604 s each on 16 vCPUs (AMD EPYC, Intel Xeon).", "r²SCAN+rVV10 relaxation of the products, in VASP, with the learned potential PET-MAD choosing the steps, 6 runs (112 atoms): 588 to 1,152 s each on 16 vCPUs (AMD EPYC, Intel Xeon).", "single points in r²SCAN+rVV10, then rev-vdW-DF2, then r²SCAN, then PBE0-D3(BJ), in VASP, 16 runs (2 to 112 atoms): 162 to 7,776 s each on 16 vCPUs (AMD EPYC, Intel Xeon).", "r²SCAN+rVV10 vibrations of the reacting atoms, by finite differences, in VASP, 16 runs (110 to 112 atoms): 1,700 to 18,114 s each on 16 vCPUs (AMD EPYC, Intel Xeon).", "r²SCAN+rVV10 single points with no spin, opposed spins and as a triplet, in VASP, 8 runs (112 atoms): 1,420 to 6,196 s each on 16 vCPUs (AMD EPYC, Intel Xeon).", "r²SCAN+rVV10 relaxation of the film once the gas is taken out, in VASP, with the learned potential PET-MAD choosing the steps, 4 runs (110 atoms): 587 to 1,348 s each on 16 vCPUs (AMD EPYC, Intel Xeon).", "r²SCAN+rVV10 relaxation and vibrations of the free gas, in VASP (2 atoms): 198 s on 16 vCPUs (AMD EPYC)."]}